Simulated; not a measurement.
{"property": "core-level binding energies and their shifts (XPS)", "surface": "bare W(110)", "species": "RuCp2 (bis(cyclopentadienyl)ruthenium), adsorbed whole. Its Ru is bonded to 4 W of the surface; 5 of its C are each bonded to 1 W of the surface; 1 of its C is bonded to 2 W of the surface. Within the adsorbate 4 Ru–C bonds opened.", "structure_from": "r²SCAN+rVV10 in our DFT code relaxed it, after a search with a learned potential. It's the lowest structure found in which the adsorbate stays whole, and its reactions, which may lead lower, weren't searched for. In that functional it lies at -4.14 eV from the clean slab and the free adsorbate.", "series": ["Core levels after adsorption of compounds of Ru on bare W(110), changing the ligands", "Core levels after adsorption of the compounds MCp2 on bare W(110), changing the central atom M", "Core levels after adsorption of RuCp2 on the close-packed faces of bare metals, changing the metal", "Core levels after adsorption of RuCp2 on the metals, nitrides and oxides that meet in selective deposition, changing the surface"], "slab": "The slab was cut from the bulk crystal, with 4 atomic layers. The lowest 2 are held at the bulk's places. Here its cell has 64 W, Ru, 10 C and 10 H in all, on 1.13 nm², which makes 0.88 of the added species per nm².", "definition": "A binding energy is the energy that takes one electron out of that atom's core shell, with the other electrons relaxed and the nuclei held, as in the main line of an X-ray photoelectron spectrum (XPS). It counts from the Fermi level. For a shift from a gas, the clean face's work function is added. A shift is this line less the other, so that a positive one is a higher binding energy. Its initial-state part is the change in the depth of the shell's Kohn–Sham level without a hole, and its final-state part is the rest, which is negative where the hole is better screened. Satellites, multiplets and vibrations are left out.", "method": "Plane-wave PAW DFT in VASP 6.6.1, in r²SCAN, RPBE and PBEsol, all on that one structure, with a cutoff of 450 eV, real-space projectors, Gaussian smearing of 0.15 eV, a Γ-centred 3×3 mesh, and the Coulomb kernel cut off across the vacuum. The PAW files are W_sv_GW, Ru, C and H. Each energy is the difference of two self-consistent total energies, with and without the hole (ΔSCF). The hole is spherical and has no spin, and the rest of the core is frozen. The runs have no spin. The electron goes to the Fermi level. Our own classical correction, for a charge and its mirror image with the calculated dipole, takes out the repulsion of the hole's periodic images. Charges are Bader's, from critic2, and count the hole's own. They're only a rough guide to a shift, since a hole makes its atom's basin swell, and the border between two atoms of one element moves easily. So a species' gain of Bader electrons overstates what the hole draws from the slab, most of all where its atom is bonded to the surface. A bond here is a distance within about 0.4 Å of the sum of two covalent radii.", "scale": "The calculation gives only differences, so each functional is made to match one measured line of each element, which no shift depends on: Ru 3d5/2 at 280 eV from the Fermi level in ruthenium (as given by the X-Ray Data Booklet); C 1s at 290.84 eV in CH4 gas (as given by Wang and Chong, 2025); W 4f7/2 at 31.4 eV from the Fermi level in tungsten (as given by the X-Ray Data Booklet).", "known_errors": "Our lab check was on faces of metals, clean and with atoms or small molecules. r²SCAN missed 19 measured shifts of the substrate's own top atoms by 0.07 eV on average, or 20% of their mean size (RPBE by 0.06 eV and PBEsol by 0.06 eV), and by 0.1 at most, and had the right sign in 15 of the 15 of 0.2 eV or more. It missed 34 binding energies by 0.20 eV on average, or 0.05% (RPBE by 0.26 eV and PBEsol by 0.27 eV), and by 0.7 at most. In a change of those from one species or surface to another it missed by 0.29 eV, or 23% of the changes' mean size. That met our own marks. It had no case like this one, with such a species on this sort of substrate, so these values' errors may be larger. A transition metal's own line in a compound is less sure: r²SCAN missed 6 measured shifts of Ti, Cr, Fe and Co between gases by 0.45 eV on average, or 18% (HSE06 by 0.30 eV). The scale of Ru is set in a metallic crystal, and carries over to other materials less well. On such scales r²SCAN's binding energies of gases were off from measurements by -0.1 to +0.1 eV for Sn, -1.2 to -0.3 eV for Ti, -1.1 to -0.3 eV for Cr, +0.3 to +0.4 eV for Fe and +0.2 to +0.9 eV for Co (at most 0.3%), and no other element was tested. A distance between such a line and another element's has that error too, and shifts between like compounds should be surer. On the molecules by which we chose the PAW files, r²SCAN's shifts differed on average from those of all-electron PySCF, whose whole core relaxes, by 0.34 eV for Ru (5%; 3 molecules; 0.07 eV in the final-state part alone), 0.05 eV for C (1%; 10 molecules; 0.03 eV in the final-state part alone) and 0.07 eV for W (1%; 4 molecules; 0.03 eV in the final-state part alone). In tests on Al, Cu or Ru, a line moved by 0.02 eV on average and 0.07 at most with the holes twice as far apart, at the same coverage (6 holes, in PBEsol); by 0.01 eV on average and 0.02 at most with a finer k-mesh (6 holes, in PBEsol); by 0.04 eV on average and 0.14 at most with a cutoff of 600 eV and exact projectors (6 holes, in r²SCAN). At the top of a tall species the holes' distance moved one by 0.11 eV. No thicker slab of a metal was tested. No shift of a surface species from a free molecule was checked against measurements, and such a one also has the error of the face's vacuum level. The lines are for this coverage, and include the field of the species in the other cells. In three PBEsol tests outside metals, a quarter of the coverage moved a line by 0.14 to 0.37 eV, or 14 to 27% of the species' change to the vacuum level. A line also depends on its structure: bonds 0.02 Å shorter moved one molecule's Hf 4f by 0.22 eV.", "doubts_on_the_structure": ["It counts as whole, but has 4 Ru–C bonds stretched by over 18%, and so has gone part of the way to a reaction."], "substrate": {"about": "Its own lines are of a hole in a supercell of 64 atoms of the bulk crystal, at the slab's calculated lattice. The scales' crystals have lattices of their own, so even a pure metal's line can differ a little from the one that sets its scale.", "binding_energy_eV": {"W 4f7/2": {"r²SCAN": 31.39, "RPBE": 31.39, "PBEsol": 31.39}}, "clean_face's_work_function_eV": {"r²SCAN": 4.92, "RPBE": 4.68, "PBEsol": 4.92}, "work_function_with_the_species_in_r²SCAN_eV": 3.68}, "lines": [{"line": "Ru 3d5/2", "atom": "Ru1", "which_is": "Ru in RuCp2, bonded to 6 C, and to 4 W of the surface", "atoms_like_it_with_itself": 1, "bond_lengths_ang": {"C": [2.22, 2.25, 2.27, 2.34, 2.38, 2.41], "surface W": [2.49, 2.55, 2.89, 2.92]}, "height_over_the_clean_face's_outermost_heavy_atom_ang": 2.0, "binding_energy_eV": {"r²SCAN": 279.81, "RPBE": 279.8, "PBEsol": 279.79}, "shifts": [{"from": "free RuCp2's Ru bonded to 10 C", "eV": {"r²SCAN": -1.04, "RPBE": -1.17, "PBEsol": -1.01}, "initial-state_part_in_r²SCAN_eV": 2.03, "final-state_part_in_r²SCAN_eV": -3.07}], "in_r²SCAN": {"bader_charge_without_and_with_the_hole_e": [-0.09, -0.32], "species'_gain_of_bader_electrons_with_the_hole": 1.07, "correction_for_the_hole's_images_already_included_eV": 0.0}}, {"line": "C 1s", "atom": "C2", "which_is": "C in RuCp2, bonded to H and 2 C, and to 2 W of the surface", "atoms_like_it_with_itself": 1, "bond_lengths_ang": {"H": [1.09], "C": [1.48, 1.57], "surface W": [2.29, 2.38]}, "height_over_the_clean_face's_outermost_heavy_atom_ang": 1.9, "binding_energy_eV": {"r²SCAN": 284.4, "RPBE": 284.46, "PBEsol": 284.58}, "shifts": [{"from": "free RuCp2's C bonded to H, 2 C and Ru", "eV": {"r²SCAN": -0.77, "RPBE": -0.88, "PBEsol": -0.72}, "initial-state_part_in_r²SCAN_eV": 1.93, "final-state_part_in_r²SCAN_eV": -2.7}], "in_r²SCAN": {"bader_charge_without_and_with_the_hole_e": [-0.4, -1.16], "species'_gain_of_bader_electrons_with_the_hole": 0.85, "correction_for_the_hole's_images_already_included_eV": 0.0}}, {"line": "C 1s", "atom": "C3", "which_is": "C in RuCp2, bonded to H and 2 C, and to W of the surface", "atoms_like_it_with_itself": 2, "bond_lengths_ang": {"H": [1.09], "C": [1.5, 1.52], "surface W": [2.24]}, "height_over_the_clean_face's_outermost_heavy_atom_ang": 2.1, "binding_energy_eV": {"r²SCAN": 283.72, "RPBE": 283.79, "PBEsol": 283.91}, "shifts": [{"from": "free RuCp2's C bonded to H, 2 C and Ru", "eV": {"r²SCAN": -1.45, "RPBE": -1.55, "PBEsol": -1.39}, "initial-state_part_in_r²SCAN_eV": 1.25, "final-state_part_in_r²SCAN_eV": -2.7}], "in_r²SCAN": {"bader_charge_without_and_with_the_hole_e": [-0.29, -1.15], "species'_gain_of_bader_electrons_with_the_hole": 0.89, "range_of_the_like_atoms'_initial-state_shifts_from_this_one_eV": [0.0, 0.05], "correction_for_the_hole's_images_already_included_eV": 0.0}}, {"line": "C 1s", "atom": "C4", "which_is": "C in RuCp2, bonded to H and 2 C, and to W of the surface", "atoms_like_it_with_itself": 1, "bond_lengths_ang": {"H": [1.09], "C": [1.49, 1.5], "surface W": [2.36]}, "height_over_the_clean_face's_outermost_heavy_atom_ang": 2.0, "binding_energy_eV": {"r²SCAN": 284.27, "RPBE": 284.32, "PBEsol": 284.43}, "shifts": [{"from": "free RuCp2's C bonded to H, 2 C and Ru", "eV": {"r²SCAN": -0.9, "RPBE": -1.02, "PBEsol": -0.87}, "initial-state_part_in_r²SCAN_eV": 1.78, "final-state_part_in_r²SCAN_eV": -2.68}], "in_r²SCAN": {"bader_charge_without_and_with_the_hole_e": [-0.35, -1.2], "species'_gain_of_bader_electrons_with_the_hole": 0.85, "correction_for_the_hole's_images_already_included_eV": 0.0}}, {"line": "C 1s", "atom": "C5", "which_is": "C in RuCp2, bonded to H, 2 C and Ru, and to W of the surface", "atoms_like_it_with_itself": 2, "bond_lengths_ang": {"H": [1.09], "C": [1.52, 1.57], "Ru": [2.25], "surface W": [2.36]}, "height_over_the_clean_face's_outermost_heavy_atom_ang": 2.3, "binding_energy_eV": {"r²SCAN": 284.26, "RPBE": 284.34, "PBEsol": 284.48}, "shifts": [{"from": "free RuCp2's C bonded to H, 2 C and Ru", "eV": {"r²SCAN": -0.91, "RPBE": -1.0, "PBEsol": -0.82}, "initial-state_part_in_r²SCAN_eV": 1.74, "final-state_part_in_r²SCAN_eV": -2.65}], "in_r²SCAN": {"bader_charge_without_and_with_the_hole_e": [-0.31, -1.08], "species'_gain_of_bader_electrons_with_the_hole": 0.89, "range_of_the_like_atoms'_initial-state_shifts_from_this_one_eV": [0.0, 0.07], "correction_for_the_hole's_images_already_included_eV": 0.0}}, {"line": "C 1s", "atom": "C6", "which_is": "C in RuCp2, bonded to H, 2 C and Ru", "atoms_like_it_with_itself": 4, "bond_lengths_ang": {"H": [1.08], "C": [1.41, 1.43], "Ru": [2.34]}, "height_over_the_clean_face's_outermost_heavy_atom_ang": 3.5, "binding_energy_eV": {"r²SCAN": 284.49, "RPBE": 284.47, "PBEsol": 284.57}, "shifts": [{"from": "free RuCp2's C bonded to H, 2 C and Ru", "eV": {"r²SCAN": -0.68, "RPBE": -0.86, "PBEsol": -0.74}, "initial-state_part_in_r²SCAN_eV": 1.57, "final-state_part_in_r²SCAN_eV": -2.25}], "in_r²SCAN": {"bader_charge_without_and_with_the_hole_e": [-0.12, -1.25], "species'_gain_of_bader_electrons_with_the_hole": 0.77, "range_of_the_like_atoms'_initial-state_shifts_from_this_one_eV": [-0.07, 0.1], "correction_for_the_hole's_images_already_included_eV": -0.02}}, {"line": "W 4f7/2", "atom": "W7", "which_is": "surface W bonded to 10 W, and to 2 C and Ru of the species", "atoms_like_it_with_itself": 1, "bond_lengths_ang": {"W": "2.72 to 3.19", "species C": [2.29, 2.36], "species Ru": [2.92]}, "height_over_the_clean_face's_outermost_heavy_atom_ang": 0.1, "binding_energy_eV": {"r²SCAN": 31.38, "RPBE": 31.38, "PBEsol": 31.38}, "shifts": [{"from": "the substrate's own line", "eV": {"r²SCAN": -0.02, "RPBE": -0.01, "PBEsol": -0.01}, "initial-state_part_in_r²SCAN_eV": 0.14, "final-state_part_in_r²SCAN_eV": -0.16}], "in_r²SCAN": {"bader_charge_without_and_with_the_hole_e": [0.42, -0.17], "correction_for_the_hole's_images_already_included_eV": 0.0}}, {"line": "W 4f7/2", "atom": "W8", "which_is": "surface W bonded to 10 W, and to C and Ru of the species", "atoms_like_it_with_itself": 1, "bond_lengths_ang": {"W": "2.74 to 3.20", "species C": [2.78], "species Ru": [2.89]}, "height_over_the_clean_face's_outermost_heavy_atom_ang": 0.1, "binding_energy_eV": {"r²SCAN": 31.32, "RPBE": 31.32, "PBEsol": 31.33}, "shifts": [{"from": "the substrate's own line", "eV": {"r²SCAN": -0.07, "RPBE": -0.07, "PBEsol": -0.06}, "initial-state_part_in_r²SCAN_eV": 0.1, "final-state_part_in_r²SCAN_eV": -0.17}], "in_r²SCAN": {"bader_charge_without_and_with_the_hole_e": [0.16, -0.42], "correction_for_the_hole's_images_already_included_eV": 0.0}}, {"line": "W 4f7/2", "atom": "W9", "which_is": "surface W bonded to 10 W, and to 2 C of the species", "atoms_like_it_with_itself": 2, "bond_lengths_ang": {"W": "2.69 to 3.19", "species C": [2.24, 2.36]}, "height_over_the_clean_face's_outermost_heavy_atom_ang": 0.0, "binding_energy_eV": {"r²SCAN": 31.07, "RPBE": 31.09, "PBEsol": 31.1}, "shifts": [{"from": "the substrate's own line", "eV": {"r²SCAN": -0.32, "RPBE": -0.3, "PBEsol": -0.3}, "initial-state_part_in_r²SCAN_eV": -0.24, "final-state_part_in_r²SCAN_eV": -0.08}], "in_r²SCAN": {"bader_charge_without_and_with_the_hole_e": [0.27, -0.33], "range_of_the_like_atoms'_initial-state_shifts_from_this_one_eV": [0.0, 0.29], "correction_for_the_hole's_images_already_included_eV": 0.0}}, {"line": "W 4f7/2", "atom": "W10", "which_is": "surface W bonded to 10 W, and to Ru of the species", "atoms_like_it_with_itself": 2, "bond_lengths_ang": {"W": "2.70 to 3.29", "species Ru": [2.49]}, "height_over_the_clean_face's_outermost_heavy_atom_ang": 0.0, "binding_energy_eV": {"r²SCAN": 31.25, "RPBE": 31.25, "PBEsol": 31.26}, "shifts": [{"from": "the substrate's own line", "eV": {"r²SCAN": -0.14, "RPBE": -0.14, "PBEsol": -0.13}, "initial-state_part_in_r²SCAN_eV": -0.11, "final-state_part_in_r²SCAN_eV": -0.03}], "in_r²SCAN": {"bader_charge_without_and_with_the_hole_e": [0.12, -0.49], "range_of_the_like_atoms'_initial-state_shifts_from_this_one_eV": [0.0, 0.15], "correction_for_the_hole's_images_already_included_eV": 0.0}}], "agreement_of_the_functionals": {"shifts_whose_sign_they_agree_on": 8, "shifts_whose_sign_they_disagree_on": 0, "other_shifts_within_0.1_eV_of_zero_in_one_or_more": 2, "their_mean_span": "0.10 eV, or 17% of the shifts' mean size"}, "clean_face's_top_atoms'_binding_energies_in_r²SCAN_eV": ["W bonded to 10 W, 0.0 Å deep: 31.16", "W bonded to 14 W, 2.2 Å deep: 31.40"], "structure": {"about": "In Å, with z along the outward normal. The atoms with lines are numbered, and the rest of the species and the slab's nearest atoms follow.", "cell_ang": [[10.951, 0.0, 0.0], [-3.65, 10.325, 0.0], [0.0, 0.0, 22.0]], "atoms": ["Ru1 0.00 0.00 0.00", "C2 -3.13 1.65 -0.03", "C3 -3.05 -0.77 0.15", "C4 -4.47 -0.31 0.05", "C5 -2.18 0.46 0.32", "C6 0.62 -1.62 1.57", "W7 -1.84 1.26 -1.88", "W8 1.76 -1.30 -1.89", "W9 -3.68 -1.33 -1.93", "W10 0.88 1.33 -1.92", "C -4.51 1.17 0.24", "H -5.12 1.62 1.02", "H -5.27 -0.88 0.50", "H -2.84 -1.61 0.81", "H -1.93 0.66 1.36", "H -2.88 2.61 0.45", "C 0.03 -0.60 2.33", "C 0.78 0.60 2.17", "C 1.85 0.33 1.28", "C 1.74 -1.05 0.88", "H 0.30 -2.65 1.49", "H -0.87 -0.71 2.92", "H 0.56 1.55 2.63", "H 2.62 1.02 0.99", "H 2.52 -1.62 0.35", "W -4.62 1.30 -1.85", "W -1.00 -1.38 -1.89", "W -2.79 -0.03 -4.11", "W -0.05 3.86 -1.99", "W 3.58 1.31 -2.00", "W 1.79 2.57 -4.16", "W -2.80 3.83 -1.98", "W -2.80 -3.91 -1.99", "W 0.85 -2.60 -4.12", "W -0.06 -0.03 -4.11", "W 2.67 -0.02 -4.13", "W 2.67 -3.88 -1.98", "W 4.49 -1.27 -1.99", "W -0.95 2.55 -4.14", "W -4.63 -2.63 -4.17", "W 2.69 3.86 -1.98", "W -1.90 -2.62 -4.15", "W -5.53 -3.88 -2.00", "W -5.53 -0.05 -4.15", "W 3.58 -2.60 -4.13", "W -3.68 2.56 -4.14", "W -0.08 -3.92 -1.98"]}, "run_times": ["the ground state of a slab in VASP, in PBEsol and then RPBE and then r²SCAN (85 atoms): 8,616 s on 16 vCPUs (AMD EPYC).", "a core hole of a slab in VASP, in PBEsol and then RPBE and then r²SCAN, 10 runs (85 atoms): 3,907 to 8,573 s each on 16 vCPUs (AMD EPYC, Intel Xeon)."]}